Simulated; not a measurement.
{"formula": "Sc2MgZr2", "space_group": "P-3m1", "property": "plasma frequency and Fermi velocity", "method": {"name": "r²SCAN", "program": "The DFT code and BoltzTraP2 26.3.1", "known_error": "In our tests on 28 metals, its plasma frequencies missed the measured ones by 13% in the median and were mostly too high, most of all in the magnets Fe and FeSn, at 1.7 and 2.6 times the measured."}, "notes": ["BoltzTraP2 interpolated the bands from 492 irreducible k-points. The sums over the Fermi surface are at 300 K, without spin–orbit coupling. The plasma frequency is Drude's, unscreened. All electrons are taken to have one mean free path λ, which isn't calculated. Correlations that make electrons heavier are left out.", "These are the figures of the magnetic order that is given, and can change much with that order."], "caution": "The crystal's structure or ground state is in some doubt; see the notes after the results.", "values": {"plasma_frequency_eV": 2.47, "rms_fermi_velocity_1e5_m_per_s": 2.85, "resistivity_times_mean_free_path_1e-16_ohm_m2": 24.5, "lowest_plasma_frequency_eV": 0.84, "highest_plasma_frequency_eV": 2.97, "resistivity_times_mean_free_path_along_best_axis_1e-16_ohm_m2": 17.2, "resistivity_times_mean_free_path_along_worst_axis_1e-16_ohm_m2": 164}, "structure": {"cell": {"a": 3.259, "c": 13.075}, "sites": [["Sc", "2d", "1/3", "2/3", 0.2056], ["Mg", "1a", 0, 0, 0], ["Zr", "2d", "1/3", "2/3", 0.598]], "relaxed_in": "r²SCAN", "starting_structure": "a calculated one from the Alexandria database"}, "ground_state": {"method": "r²SCAN", "program": "dft", "energy_above_hull_meV_per_atom": 45, "magnetic_order": "antiferromagnetic"}, "notes_on_the_results": {"notes": ["The plasma frequency is 2.97 eV in the ab plane and 0.84 along c, with a root mean square of 2.47. On their own k-mesh, these sums have 0.69 states per eV and atom at the Fermi level.", "The resistivity times λ is 17.2 × 10⁻¹⁶ Ω m² in the ab plane and 164 along c, with a harmonic mean of 24.5.", "The remaining notes are on the crystal's structure and ground state.", "DFT often gives a metal weak moments that the real one lacks, so this one's may not be real."]}, "run_times": {"this_property": ["r²SCAN single point with band energies, 5 runs (5 atoms, 900 k-points, spin-polarised): from 19 s (bands at 198 k-points) to 35 s (bands at 492 k-points) on 16 vCPUs (AMD EPYC), summing to 2.1 min.", "BoltzTraP2, band interpolation and Boltzmann transport, 3 runs (5 atoms): from 5 s (12 bands, 88 irreducible k-points) to 6 s (14 bands, 492 irreducible k-points) on 4 vCPUs (Intel Xeon), summing to 17 s.", "Together these used 35 vCPU-minutes."]}}